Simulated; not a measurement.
{"formula": "BiScO3", "space_group": "C2/c", "property": "core-level shift in X-ray photoemission", "of": {"line": "Sc 2p", "reference": "scandium, in space group 194"}, "method": {"name": "r²SCAN without spin–orbit coupling, with a core electron taken out of one atom in a supercell of 60 atoms, and the valence electrons relaxed (ΔSCF). Our own script subtracts the reference crystal's result", "program": "VASP 6.6.1, with our DFT code and pydefect 0.10.1 for a charged supercell's images", "known_error": "In our tests on 16 lines of oxides with a gap, 11 shifts were 0.4 to 1.5 eV above the measured ones, by 1.1 on average, and the others, which were Ti's and those of the narrow-gap Bi₂O₂Se, were up to 0.8 below them."}, "notes": ["The hole leaves the supercell charged. The screening part includes a correction of +0.42 eV for its periodic images, with the electrons' permittivity of 5.0 to 5.5 that our DFT code gives in r²SCAN.", "Counted from the valence band's top, as the known error's measurements of such crystals are too, a shift tells as much of that top as of the atom's charge. Counted from the Fermi level, as most spectra are, the line would lie higher by up to that top's real distance from the conduction band. The top is r²SCAN's, whose error differs between kinds of state, so a small shift between two crystals with unlike tops may be the functional's.", "The sites of Sc are numbered as the structure lists them, and a value without a site is the mean over its atoms.", "A positive shift is a higher binding energy than the reference's. The initial-state part is from the level's depth in the ground state, and the screening part is positive where the hole is screened less well than in the reference. Satellites, vibrations and surfaces are left out.", "The level's depth is from the crystal's own cell, and the screening part from two runs of the supercell with the same settings, with the hole and without. There the hole's atom is a species of its own, and the others may have softer PAW files.", "The reference was calculated at its measured structure.", "The remaining notes are on the crystal's structure and ground state.", "With spin–orbit coupling a gap in r²SCAN is usually too narrow, so it needn't be nearer the real one than the gap without."], "structure": {"cell": {"a": 9.889, "b": 5.834, "c": 10.063, "beta": 108.47}, "sites": [["Bi", "8f", 0.1354, 0.1826, 0.6337], ["Sc", "4c", 0.25, 0.25, 0], ["Sc", "4e", 0, 0.2479, 0.25], ["O", "8f", 0.0809, 0.182, 0.082], ["O", "8f", 0.1474, 0.0317, 0.8344], ["O", "8f", 0.1602, 0.4642, 0.3673]], "relaxed_in": "r²SCAN", "starting_structure": "a calculated one from the Materials Project"}, "values": {"binding_energy_from_the_valence_band_top_eV": 398.56, "binding_energy_shift_eV": 0.26, "initial_state_part_eV": -2.19, "screening_part_eV": 2.46, "binding_energy_from_the_valence_band_top_by_site_eV": {"Sc1": 398.56, "Sc2": 398.57}, "binding_energy_shift_by_site_eV": {"Sc1": 0.26, "Sc2": 0.27}, "initial_state_part_by_site_eV": {"Sc1": -2.2, "Sc2": -2.18}, "screening_part_by_site_eV": {"Sc1": 2.46, "Sc2": 2.45}, "counted_from": "the valence band's top", "reference_counted_from": "the Fermi level"}, "ground_state": {"method": "r²SCAN", "program": "our DFT code", "energy_above_hull_meV_per_atom": 25, "magnetic_order": "none"}, "notes_on_the_results": {"notes": ["The remaining notes are on the crystal's structure and ground state.", "The crystal's relaxation began in space group Cc with 20 atoms in the primitive cell, and ended within 0.03 Å of the higher symmetry of space group C2/c.", "Without spin–orbit coupling, a wide gap in r²SCAN of an oxide of Bi is typically within about 10% of the measured edge of absorption."]}, "run_times": {"this_property": ["Our DFT code, r²SCAN DFPT permittivity and Born charges with their ground state (20 atoms, 32 k-points, 32-point k-mesh for the density and further k-points of its own for the field's response): 78 s on 16 vCPUs (Intel Xeon).", "pydefect, image-charge correction: 2 s on 4 vCPUs (AMD EPYC).", "Its runs, timed or not, include those on its reference."]}}